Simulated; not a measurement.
{"formula": "Ca2RhSi", "space_group": "R3m", "property": "plasma frequency and Fermi velocity", "method": {"name": "r²SCAN+rVV10", "program": "The DFT code and BoltzTraP2 26.3.1", "known_error": "In our tests on 28 metals, its plasma frequencies missed the measured ones by 13% in the median and were mostly too high, most of all in the magnets Fe and FeSn, at 1.7 and 2.6 times the measured."}, "notes": ["BoltzTraP2 interpolated the bands from 564 irreducible k-points. The sums over the Fermi surface are at 300 K, without spin–orbit coupling. The plasma frequency is Drude's, unscreened. All electrons are taken to have one mean free path λ, which isn't calculated. Correlations that make electrons heavier are left out."], "structure": {"cell": {"a": 4.08, "c": 22.852}, "sites": [["Ca", "3a", 0, 0, 0], ["Ca", "3a", 0, 0, 0.173], ["Rh", "3a", 0, 0, 0.4196], ["Si", "3a", 0, 0, 0.7533]], "relaxed_in": "r²SCAN+rVV10", "starting_structure": "a calculated one from the Alexandria database"}, "values": {"plasma_frequency_eV": 4.33, "rms_fermi_velocity_1e5_m_per_s": 5.36, "resistivity_times_mean_free_path_1e-16_ohm_m2": 15.2, "lowest_plasma_frequency_eV": 2.91, "highest_plasma_frequency_eV": 4.9, "resistivity_times_mean_free_path_along_best_axis_1e-16_ohm_m2": 12.5, "resistivity_times_mean_free_path_along_worst_axis_1e-16_ohm_m2": 26.7}, "ground_state": {"method": "r²SCAN+rVV10", "program": "dft", "energy_above_hull_meV_per_atom": 75, "magnetic_order": "none"}, "notes_on_the_results": {"notes": ["The plasma frequency is 4.90 eV in the ab plane and 2.91 along c, with a root mean square of 4.33. On their own k-mesh, these sums have 0.69 states per eV and atom at the Fermi level.", "The resistivity times λ is 12.5 × 10⁻¹⁶ Ω m² in the ab plane and 26.7 along c, with a harmonic mean of 15.2."]}, "run_times": {"this_property": ["r²SCAN+rVV10 single point with band energies, 2 runs (4 atoms, 400 k-points): 12 s (bands at 80 k-points) and 19 s (bands at 213 k-points) on 4 vCPUs (Intel Xeon).", "r²SCAN+rVV10 single point with band energies, 3 runs (4 atoms, 400 k-points): from 10 s to 14 s (both of those: bands at 320 k-points) on 16 vCPUs (Intel Xeon), summing to 37 s.", "BoltzTraP2, band interpolation and Boltzmann transport, 3 runs (4 atoms, 3 bands): from 6 s (564 irreducible k-points) to 7 s (213 irreducible k-points) on 4 vCPUs (AMD EPYC), summing to 20 s.", "Together these used 13 vCPU-minutes."]}}